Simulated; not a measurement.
{"formula": "W2Cr3B4", "space_group": "P2_1/c", "property": "Bader charges", "method": {"name": "r²SCAN, with Bader's analysis of the density", "program": "our DFT code", "known_error": "In our tests on over 100 crystals, our DFT code's and VASP's mean charges of an element differed by 0.01 e in the median, and by about 0.3 e at most, in perchlorates, where our DFT code's match a calculation with all the electrons."}, "notes": ["Sites are numbered by element in the order of the structure's list, and are given only where an element's atoms differ by 0.05 e or more.", "A Bader charge is not an oxidation state: in a salt it's usually smaller, and in an alloy it also counts how the atoms share the space.", "Our own script averages the atoms' charges, and gives any maximum of the density on a bond between two like atoms of a non-metal or metalloid to those atoms.", "Electrons between the atoms, as in an electride, count as an atom's unless the density has a maximum there.", "The values leave out spin–orbit coupling.", "The remaining notes are on the crystal's structure and ground state.", "r²SCAN puts the magnetic metals Cr, Fe and Co too low in energy beside many of their compounds, so one that has been made can seem unstable, most of all where that element is among its competing phases."], "caution": "The crystal's structure or ground state is in some doubt; see the notes after the results.", "structure": {"cell": {"a": 5.651, "b": 5.68, "c": 5.581, "beta": 107.18}, "sites": [["W", "4e", 0.3044, 0.1706, 0.4168], ["Cr", "2a", 0, 0, 0], ["Cr", "4e", 0.2533, 0.6787, 0.2482], ["B", "4e", 0.0026, 0.1158, 0.6173], ["B", "4e", 0.424, 0.5345, 0.6192]], "relaxed_in": "r²SCAN", "starting_structure": "a guess, made by putting other elements into another crystal's structure, and relaxing or resizing it with learned potentials"}, "values": {"mean_charges_e": {"W": 0.88, "Cr": 0.78, "B": -1.03}, "charges_of_unlike_sites_e": {"Cr1": 0.74, "Cr2": 0.8}, "mean_basin_volumes_Å3": {"W": 12.8, "Cr": 8.5, "B": 8.6}}, "ground_state": {"method": "r²SCAN", "program": "our DFT code", "energy_above_hull_meV_per_atom": 7, "magnetic_order": "antiferromagnetic"}, "notes_on_the_results": {"notes": ["The remaining notes are on the crystal's structure and ground state.", "DFT often gives a metal weak moments that the real one lacks, so this one's may not be real."]}, "run_times": {"this_property": ["Our DFT code, r²SCAN single point with Bader charges (36 atoms, 270 k-points, spin-polarised): 4.4 min on 16 vCPUs (AMD EPYC)."]}}